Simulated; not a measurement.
{"formula": "Sb2O3", "space_group": "Pccn", "property": "point defect", "of": {"defect": "Sb vacancy"}, "method": {"name": "HSE06 supercell at one k-point, with the atoms held where r²SCAN left them after a search in PBEsol, and corrected for its size", "program": "VASP 6.6.1, with our DFT code for the band gap and the permittivities, and pydefect 0.10.1 for the correction", "known_error": "This sort of defect wasn't checked systematically, but donors' levels deeper than 0.1 eV were 0.3 eV from measured ones on average, and anion vacancies' 0.5 eV; it binds localised holes less deeply than our study in r²SCAN, by up to 2 eV in the widest gaps."}, "notes": ["Charges from +3 to −3 were calculated, in a supercell of 80 atoms whose images lie 10.9 Å apart. There, at one mean-value k-point, away from Γ, VASP relaxed 34 defect structures with PBEsol, and then, with r²SCAN, the best at each charge that the defect held. A relaxation stops, often at its first step in the second functional, once it is predicted to gain under 4 meV more in the first or 8 meV in the second, and that gain is counted. One that runs out of steps may have up to 50 meV left. The size correction (after Kumagai and Oba) uses a static permittivity taken as 13 to over 200 by axis. In our DFT code's perturbation theory with r²SCAN a polar vibration is too near zero in frequency to fix the permittivity, and that vibration is taken as real and very soft.", "VASP then ran HSE06 on six of the defect's structures and on the perfect cell, with the atoms held. Those are the states that were stable in r²SCAN or might become so, and the hybrid hasn't tested any other charge. The valence-band top is the perfect cell's highest level, moved by r²SCAN's step from its k-point to the true top, and the gap of 3.2 eV is HSE06's by our DFT code. These values leave out spin–orbit coupling, which hardly changes the ground state's gap.", "At a charge of −1 or above, the vacancy's holes can bond the anions around it in many ways. So further starting structures brought those anions together, or moved one towards the empty site. The most promising new structures, if any, were also relaxed in r²SCAN, and count where it finds them clearly lower. A still lower one isn't ruled out.", "Only the nearest neighbours are listed, so longer bonds may be left out.", "The remaining notes are on the crystal's structure and ground state.", "The gap in r²SCAN is typically 20 to 30% too narrow, by our tests."], "caution": "Some of these results are doubtful; see the notes after them.", "values": {"host_band_gap_eV": 3.19, "stable_charges": null, "transition_levels": [{"charges": "+2/-3", "above_valence_band_eV": null, "below_conduction_band_eV": null}]}, "structure": {"cell": {"a": 5.029, "b": 12.519, "c": 5.438}, "sites": [["Sb", "8e", 0.0465, 0.1274, 0.1786], ["O", "4c", 0.25, 0.25, 0.5247], ["O", "8e", 0.152, 0.0592, 0.8567]], "relaxed_in": "r²SCAN", "starting_structure": "a measured one from the Crystallography Open Database"}, "ground_state": {"method": "r²SCAN", "program": "our DFT code", "energy_above_hull_meV_per_atom": 0, "magnetic_order": "none"}, "notes_on_the_results": {"notes": ["The study in r²SCAN has these doubts. A separate search, for the crystal's neutral vacancies, which our DFT code relaxed from a learned potential's guesses, found this defect lower, with a formation energy at the valence-band top of 4.06 eV at a charge of 0. So which charges are stable isn't settled, nor is any level or energy that this undercuts. Whether a charge more positive than −1 is stable isn't known, since that turns on an energy that this method can't give. The hybrid ran only on its structures, so a level beside a charge of +2, 0, −2 and −3 isn't settled here either.", "As the Fermi level rises through the gap, the defect's charge seems to go from +2 to −3. (+2/−3) isn't settled: at a charge of −1, a further hole may well be held like the one before it, but this method can't show by how much. The charge of +2 may not be stable at all, since the state at a charge of −1 may lie lower.", "Counting from the valence-band top, the study from r²SCAN's energies, in the same gap, has (+2/−2) unsettled at 0.58 eV; (−2/−3) at 0.58 eV. That study's energy at a charge of −2 isn't plain r²SCAN's, whose self-interaction tends to spread a carrier. The trapped hole's energy is taken from its orbital, as calculated in the same structure without that carrier. Not all of that study's levels are settled.", "At a charge of −3, its 3 nearest O (at first 1.99 to 2.03 Å away) move about 0.25 Å outwards. At a charge of +2, with one unpaired electron and 95% of the atoms' spin on two O, one O atom nearby moves 1.7 Å away from the site, and then has 2 Sb at 1.88 to 2.09 Å, while one other O atom moves 1.7 Å, and two O have formed a bond of 1.33 Å.", "At a charge of +2, HSE06 leaves a force of 0.9 eV/Å, net of any in the perfect cell, on an atom, so that state might gain up to some tenths of an eV by relaxing. With self-interaction taken out, the study in r²SCAN traps a hole 0.58 eV from the valence-band top, at a charge of −2. Methods can differ by half an eV or more on such a carrier, even on one structure.", "These further numbers aren't settled. By HSE06's own states, at +2, +1, 0, −1, −2 and −3, (−1/−2) lies 0.13 eV inside the valence band, and (+2/−3) lies 0.67 eV above the valence-band top.", "HSE06 often makes so wide a gap too narrow, by a few tenths of an eV or, in the widest, by over 2 eV, so levels may lie further from one edge or both than is given, and one just inside the true gap may be missed.", "Another form of this crystal is 2 meV per atom lower, so this one may be unstable to a distortion that this supercell can't hold.", "The remaining notes are on the crystal's structure and ground state.", "The crystal's relaxation moved far from the starting structure."]}, "run_times": {"this_property": ["Our DFT code, r²SCAN single point, 2 runs (20 atoms): 8 s (36 k-points) and 15 s (120 k-points) on 4 vCPUs (AMD EPYC).", "Our DFT code, HSE06 single point (20 atoms, 36 k-points): 53 s on 16 vCPUs (AMD EPYC).", "Our DFT code, r²SCAN single point with band energies (20 atoms, 64 k-points, bands at 4 k-points): 12 s on 4 vCPUs (AMD EPYC).", "Our DFT code, r²SCAN DFPT Γ-point phonons, permittivity and Born charges with their ground state (20 atoms, 48 k-points, further k-points of its own for the field's response): 69 s on 16 vCPUs (AMD EPYC).", "Our DFT code, r²SCAN DFPT Γ-point phonons with their ground state (20 atoms, 160 k-points): 1.7 min on 16 vCPUs (AMD EPYC).", "pydefect, finite-size charge corrections, 48 runs: 2 to 11 s each on 4 vCPUs, summing to 3.5 min.", "Its runs, timed or not, include those on the perfect crystal, and the semilocal search for the defect's structures."]}}